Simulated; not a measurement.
{"formula": "Cs2SnI4Br2", "space_group": "C2/m", "property": "spin–orbit splittings at the band edges", "method": {"name": "r²SCAN with spin–orbit coupling", "program": "dft", "known_error": "In our tests on 11 semiconductors with no atom heavier than tellurium, r²SCAN's split-off energies were typically 5% under the measured ones (in Carrier and Wei, arXiv:cond-mat/0403409), while its gaps are usually too narrow, and its spin splittings have had only one test against measurement (Sakano et al., arXiv:1205.3005)."}, "notes": ["The bands, and so the gap, were made self-consistent with spin–orbit coupling, with no atom moved.", "The crystal has an inversion, which with time reversal keeps every level twofold, so no band's spins are split."], "caution": "The crystal's structure or ground state is in some doubt; see the notes after the results.", "structure": {"cell": {"a": 13.805, "b": 8.098, "c": 8.124, "beta": 126.07}, "sites": [["Cs", "4i", 0.2497, 0, 0.7597], ["Sn", "2a", 0, 0, 0], ["I", "8j", 0.0076, 0.2497, 0.2567], ["Br", "4i", 0.2372, 0, 0.2238]], "relaxed_in": "r²SCAN+rVV10", "starting_structure": "a calculated one from the Alexandria database"}, "values": {"r²SCAN_gap_without_the_coupling_eV": 0.52, "r²SCAN_gap_with_the_coupling_eV": 0.49, "valence_top_at": "Γ", "conduction_bottom_at": "Γ", "valence_spin_splitting_meV": 0, "valence_spin_splitting_coefficient_α_eV_Å": 0, "conduction_spin_splitting_meV": 0, "conduction_spin_splitting_coefficient_α_eV_Å": 0}, "measured": ["Measured on Cs2SnI4Br2 (alloy, Fm-3m): band gap 1.4 eV (film, from diffuse reflectance spectra).", "Measured on Cs2SnI4Br2 (alloy, Fm-3m): optical gap 1.4 eV (film, UV-vis-NIR absorption edge)."], "ground_state": {"method": "r²SCAN+rVV10", "program": "dft", "energy_above_hull_meV_per_atom": 9, "magnetic_order": "none"}, "notes_on_the_results": {"notes": ["Without the coupling, neither edge is a threefold level that lies clear of the other bands, so no split-off energy is given.", "The remaining notes are on the crystal's structure and ground state.", "In r²SCAN+rVV10, a gap as narrow as this crystal's is often half the real one, or less."]}, "run_times": {"this_property": ["r²SCAN single point, 2 runs (9 atoms): 9 s (3×3×3 k-mesh) and 26 s (5×5×5 k-mesh) on 4 vCPUs (Intel Xeon).", "r²SCAN single point with band energies (9 atoms, 4×4×4 k-mesh, bands at 116 k-points): 13 s on 16 vCPUs (Intel Xeon).", "r²SCAN single point with band energies (9 atoms, 4×4×4 k-mesh, bands at 5 k-points): 18 s on 4 vCPUs (Intel Xeon).", "r²SCAN+SOC single point with band energies (9 atoms, 48 k-points, with a search for the band edges over many further k-points): 33 s on 16 vCPUs (Intel Xeon).", "Together these used 16 vCPU-minutes."]}}